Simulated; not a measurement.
{"material": "amorphous SiO₂/largely crystalline HfO₂ with an oxide layer of 50% Gd and 50% P", "family": "dipole layers between amorphous silica and largely crystalline hafnia", "design": {"dopant": "P", "codopant": "Gd", "share": 50}, "added_cations_1e14_per_cm2": {"Gd": 3.63, "P": 3.63}, "method": "Learned potentials made this structure. NEP89 quenched the two films, and PET-MAD relaxed them, and then, with every mass set to 25 u, melted the middle of the stack at 5000 K, held it at 3200 K for 4.5 ps, cooled it to 1400 K in 9 ps and then to 100 K, and relaxed it. r²SCAN in VASP at 420 eV (PAW, Γ point, dipole correction) then relaxed it for up to 12 steps, towards 0.12 eV/Å. Atoms tagged 0 stayed where the potentials put them, and those tagged 2 moved as one body. A threshold shift is the vacuum step of a blank, which is the same stack with a layer of HfO₂, less this stack's. The learned potential is poor for open 4f shells, so it melted Y in place of Gd, and only the DFT relaxation tells the two apart. There Gd is trivalent, with its 4f electrons held in the core, so their levels are left out of the gap. In trials with P alone, no chain of bonds joined the silica to the hafnia in 3 of 16 cells. The shift of such a cell is that of two separate faces with the oxide between them, and not of a bonded gate stack. Our DFT code has no PAW file of Eu, Gd or Yb with 4f in the core, so VASP calculated these cells. The undoped ones are our DFT code's.", "check_against_measurements": "This method missed its check: for six elements, differences between mean shifts were 0.32 V off, where 0.25 was allowed and predicting no change gives 0.44. That supports a large change's direction, and not its size. The other quantities are unchecked. Measured with Gd alone, in other stacks: about −0.35 V from a cap of unknown dose, though +0.11 V without the gate's silicon overlayer (Caraveo-Frescas et al., Applied Physics Letters, 2012). No measured shift was compared for P.", "limits": "There is no silicon channel, gate metal or fixed charge, and the layer was put at the interface by hand. The potentials have no explicit long-range electrostatics. PET-MAD's energies favour large dipoles more than r²SCAN's do, so it probably exaggerates differences between layers. The slab's free faces can set its gap. The melt's height is fixed by an assumed volume for each oxide, which the added thickness mostly repeats.", "note": "This is one small glass. Its step scatters from glass to glass by 0.6 to 1.2 V, depending on the layer, so only the mean of many is a prediction. A state's shares are of its weight inside VASP's PAW spheres, and another division would give other shares.", "zero_of_the_shifts": "The blank only adds HfO₂ to HfO₂, which should shift nothing, yet its vacuum step lies 0.26 ± 0.05 V from that of the stack with no layer, for an unknown cause. So the zero of these shifts is unsure by about that much, and those from the blank were mostly more negative than the measured ones.", "threshold_shift_of_all_cells_V": {"mean": -0.364, "standard_error": 0.089, "cells": 127, "mean_from_the_stack_with_no_layer": -0.092}, "r2SCAN": {"vacuum_step_hafnia_less_silica_eV": -1.867, "slab_gap_eV": 4.123, "highest_filled_state_shares": {"O": 0.92, "Si": 0.01, "Hf": 0.0, "P": 0.0, "Gd": 0.07}, "lowest_empty_state_shares": {"O": 0.12, "Si": 0.0, "Hf": 0.88, "P": 0.0, "Gd": 0.0}, "threshold_shift_V": 0.222, "largest_force_left_eV_per_angstrom": 0.227, "dopants": {"Gd": {"effective_coordination_number": 5.23, "oxygen_bond_angstrom": 2.294, "share_of_its_oxygens_on_Si": 0.23, "share_of_its_oxygens_on_Hf": 0.55}, "P": {"effective_coordination_number": 3.92, "oxygen_bond_angstrom": 1.535, "share_of_its_oxygens_on_Si": 0.25, "share_of_its_oxygens_on_Hf": 0.44}}, "Si_O_Si_bridges": 45, "oxygens_on_one_Si": 7, "O_O_bonds": 0}, "structure_from_the_learned_potentials": {"cell_angstrom": [10.5, 10.5, 30.0], "elements": "O O O O O O Si Si Si O O O Si O Si Si Si Si O O O O O Si O O O Si O O Si O O O Si O O O Si O O Si O O O O O Si Si O Si O O O O O Si O O Si O Si O Si Si Si O O Si O O O O Hf Hf O Hf Hf O O Hf O O O Hf O O O O O O O Hf O Hf O O O O O Hf Hf O O O Hf Hf Hf O Hf O Hf O O O Hf O Hf O O O O O Hf O O O O O Hf O O Hf O Hf O O O Hf O O Hf Hf O O P Gd Gd O O O O O O P O O O P O P Gd O O Gd O O O", "tags": "110011000000110100011000011101011011011011000001000010111000010101010111122221121222212121222121212221222112111121121212212111122212111111112212111111111111111111111111", "positions_angstrom": [[0.697, 5.319, 11.953], [3.087, 5.339, 10.631], [2.245, 6.961, 6.024], [9.739, 0.756, 5.237], [10.144, 1.156, 10.329], [6.955, 10.103, 10.279], [4.377, 3.445, 6.805], [8.325, 4.834, 6.586], [2.793, 5.748, 6.952], [3.972, 4.904, 6.173], [1.731, 2.239, 8.875], [9.006, 8.667, 5.565], [4.403, 0.239, 11.991], [3.571, 9.444, 12.557], [6.05, 4.673, 8.813], [7.377, 9.751, 11.852], [5.438, 9.182, 6.642], [8.047, 7.608, 6.362], [8.058, 1.578, 7.008], [1.586, 2.428, 11.468], [4.028, 7.717, 10.698], [2.16, 9.079, 7.774], [0.265, 2.458, 6.814], [9.608, 6.411, 8.596], [4.755, 3.789, 8.366], [6.86, 4.041, 10.095], [5.003, 7.334, 13.256], [10.388, 10.195, 11.022], [3.973, 8.956, 5.966], [8.735, 4.401, 11.964], [6.451, 1.424, 6.886], [6.62, 3.055, 12.628], [2.821, 4.116, 12.958], [10.213, 9.863, 7.444], [9.946, 4.875, 11.038], [10.399, 3.734, 9.996], [1.187, 9.284, 5.367], [5.51, 6.054, 9.441], [2.461, 2.531, 12.787], [9.506, 5.06, 7.698], [9.425, 6.128, 10.16], [2.31, 5.386, 12.067], [5.422, 9.258, 8.285], [1.712, 4.614, 7.424], [3.032, 2.526, 6.692], [6.487, 8.022, 6.235], [5.645, 2.652, 6.174], [3.965, 6.408, 9.738], [9.346, 2.083, 6.148], [3.34, 6.514, 8.265], [2.411, 8.58, 6.239], [6.914, 4.845, 7.432], [5.945, 0.099, 12.466], [8.411, 7.38, 7.971], [0.728, 9.382, 9.915], [9.012, 9.367, 11.338], [0.712, 2.349, 10.135], [0.404, 7.352, 8.368], [8.251, 6.157, 5.649], [1.647, 2.975, 7.446], [6.047, 0.08, 6.082], [3.768, 7.88, 12.294], [5.942, 1.275, 8.419], [7.133, 4.224, 11.707], [10.173, 9.781, 5.823], [5.676, 10.466, 9.358], [8.738, 3.546, 5.664], [4.414, 0.258, 10.36], [0.667, 8.96, 8.388], [6.476, 5.688, 12.182], [0.665, 10.187, 12.416], [3.737, 1.575, 12.63], [4.298, 2.959, 16.133], [2.073, 4.436, 23.23], [9.07, 4.43, 23.236], [0.321, 0.295, 22.939], [0.326, 7.02, 24.332], [4.982, 0.372, 19.271], [5.719, 4.356, 21.045], [7.324, 5.545, 22.952], [7.478, 2.767, 20.671], [7.324, 0.296, 22.946], [5.575, 5.876, 24.763], [0.305, 3.016, 22.748], [3.822, 1.767, 24.332], [5.482, 9.596, 21.037], [2.071, 0.627, 24.749], [5.395, 1.277, 17.476], [5.57, 3.064, 24.716], [0.138, 3.002, 18.674], [2.081, 8.32, 24.695], [3.84, 8.269, 22.743], [0.317, 1.768, 24.331], [5.197, 0.848, 15.018], [3.831, 7.022, 24.331], [3.757, 6.602, 19.284], [9.077, 8.317, 24.709], [8.055, 10.246, 13.331], [2.077, 5.88, 24.755], [2.065, 3.066, 24.698], [5.576, 9.681, 23.227], [7.193, 8.398, 20.556], [9.073, 0.622, 24.756], [3.826, 0.296, 22.937], [5.581, 8.318, 24.706], [5.642, 5.763, 19.451], [3.871, 8.224, 20.62], [5.576, 4.431, 23.239], [0.65, 10.025, 18.751], [3.983, 3.102, 20.589], [2.069, 3.821, 20.962], [5.949, 3.582, 17.239], [5.568, 0.621, 24.754], [9.116, 1.704, 20.7], [2.146, 9.304, 21.136], [7.32, 1.768, 24.338], [3.956, 9.269, 18.97], [9.072, 9.681, 23.229], [3.05, 0.88, 16.524], [9.079, 5.874, 24.76], [3.83, 3.017, 22.75], [9.007, 9.177, 21.064], [3.828, 5.544, 22.947], [0.369, 8.888, 20.292], [9.133, 5.042, 16.933], [4.595, 3.944, 18.832], [9.628, 8.178, 15.625], [9.064, 3.065, 24.714], [7.318, 3.014, 22.753], [2.074, 9.685, 23.223], [5.567, 7.107, 20.98], [0.322, 5.542, 22.946], [2.048, 6.578, 18.153], [2.023, 4.82, 17.443], [0.052, 3.1, 20.644], [7.31, 6.937, 19.21], [6.122, 5.523, 17.356], [5.684, 1.774, 20.609], [0.204, 9.337, 16.911], [0.818, 7.11, 19.601], [0.32, 8.267, 22.746], [7.328, 7.021, 24.338], [9.089, 3.205, 17.237], [7.33, 8.266, 22.748], [7.485, 3.263, 18.675], [6.505, 6.985, 13.034], [2.14, 2.734, 17.639], [9.811, 9.094, 13.658], [0.325, 2.387, 16.186], [1.576, 2.066, 14.096], [7.252, 6.848, 14.325], [2.572, 6.865, 12.725], [8.666, 0.405, 17.18], [9.503, 1.94, 14.121], [0.276, 1.62, 14.832], [3.323, 1.626, 19.427], [7.41, 2.914, 16.016], [6.972, 8.979, 16.74], [4.434, 1.377, 16.187], [0.393, 0.098, 15.19], [7.887, 9.704, 17.702], [7.129, 1.603, 14.091], [1.633, 8.004, 16.893], [7.038, 8.103, 12.112], [7.97, 6.893, 16.637], [9.0, 8.648, 18.12], [7.055, 9.982, 19.034], [9.021, 4.266, 21.072]]}, "structure_after_r2SCAN": {"cell_angstrom": [10.5, 10.5, 30.0], "elements": "O O O O O O Si Si Si O O O Si O Si Si Si Si O O O O O Si O O O Si O O Si O O O Si O O O Si O O Si O O O O O Si Si O Si O O O O O Si O O Si O Si O Si Si Si O O Si O O O O Hf Hf O Hf Hf O O Hf O O O Hf O O O O O O O Hf O Hf O O O O O Hf Hf O O O Hf Hf Hf O Hf O Hf O O O Hf O Hf O O O O O Hf O O O O O Hf O O Hf O Hf O O O Hf O O Hf Hf O O P Gd Gd O O O O O O P O O O P O P Gd O O Gd O O O", "tags": "110011000000110100011000011101011011011011000001000010111000010101010111122221121222212121222121212221222112111121121212212111122212111111112212111111111111111111111111", "positions_angstrom": [[0.711, 5.326, 11.958], [3.087, 5.362, 10.628], [2.245, 6.961, 6.024], [9.739, 0.756, 5.237], [10.155, 1.167, 10.332], [6.962, 10.144, 10.255], [4.377, 3.445, 6.805], [8.325, 4.834, 6.586], [2.793, 5.748, 6.952], [3.972, 4.904, 6.173], [1.731, 2.239, 8.875], [9.006, 8.667, 5.565], [4.409, 0.244, 11.984], [3.564, 9.462, 12.565], [6.05, 4.673, 8.813], [7.39, 9.758, 11.807], [5.438, 9.182, 6.642], [8.047, 7.608, 6.362], [8.058, 1.578, 7.008], [1.608, 2.46, 11.446], [4.044, 7.73, 10.702], [2.16, 9.079, 7.774], [0.265, 2.458, 6.814], [9.608, 6.411, 8.596], [4.755, 3.789, 8.366], [6.871, 4.067, 10.095], [5.041, 7.381, 13.244], [10.397, 10.201, 11.006], [3.973, 8.956, 5.966], [8.735, 4.427, 11.968], [6.451, 1.424, 6.886], [6.597, 3.085, 12.615], [2.86, 4.144, 12.951], [10.213, 9.863, 7.444], [9.954, 4.883, 11.042], [10.395, 3.742, 9.997], [1.187, 9.284, 5.367], [5.51, 6.056, 9.436], [2.494, 2.564, 12.751], [9.506, 5.06, 7.698], [9.44, 6.141, 10.166], [2.324, 5.406, 12.068], [5.422, 9.258, 8.285], [1.712, 4.614, 7.424], [3.032, 2.526, 6.692], [6.487, 8.022, 6.235], [5.645, 2.652, 6.174], [3.971, 6.425, 9.735], [9.346, 2.083, 6.148], [3.34, 6.514, 8.265], [2.411, 8.58, 6.239], [6.914, 4.845, 7.432], [5.95, 0.082, 12.458], [8.411, 7.38, 7.971], [0.751, 9.389, 9.912], [9.017, 9.381, 11.282], [0.715, 2.362, 10.13], [0.404, 7.352, 8.368], [8.251, 6.157, 5.649], [1.647, 2.975, 7.446], [6.047, 0.08, 6.082], [3.78, 7.902, 12.297], [5.942, 1.275, 8.419], [7.136, 4.246, 11.704], [10.173, 9.781, 5.823], [5.67, 10.47, 9.35], [8.738, 3.546, 5.664], [4.409, 0.248, 10.353], [0.667, 8.96, 8.388], [6.497, 5.713, 12.214], [0.659, 10.186, 12.412], [3.756, 1.597, 12.593], [4.249, 3.245, 15.973], [2.088, 4.9, 23.023], [9.085, 4.894, 23.029], [0.336, 0.759, 22.731], [0.342, 7.484, 24.124], [4.986, 0.799, 19.155], [5.731, 4.809, 20.855], [7.339, 6.01, 22.744], [7.469, 3.217, 20.489], [7.339, 0.76, 22.738], [5.591, 6.34, 24.555], [0.321, 3.481, 22.54], [3.838, 2.231, 24.124], [5.504, 10.033, 20.869], [2.086, 1.091, 24.541], [5.384, 1.673, 17.365], [5.585, 3.528, 24.508], [0.081, 3.356, 18.509], [2.096, 8.784, 24.487], [3.855, 8.733, 22.536], [0.333, 2.232, 24.123], [5.127, 1.061, 14.965], [3.846, 7.486, 24.124], [3.74, 6.986, 19.168], [9.092, 8.781, 24.501], [8.073, 10.236, 13.297], [2.092, 6.344, 24.547], [2.08, 3.531, 24.49], [5.592, 10.146, 23.02], [7.216, 8.843, 20.341], [9.088, 1.086, 24.549], [3.841, 0.76, 22.729], [5.596, 8.782, 24.499], [5.639, 6.176, 19.248], [3.9, 8.645, 20.436], [5.591, 4.895, 23.032], [0.745, 10.407, 18.612], [3.984, 3.539, 20.401], [2.073, 4.286, 20.768], [5.901, 3.946, 17.048], [5.583, 1.086, 24.547], [9.104, 2.171, 20.562], [2.167, 9.706, 20.948], [7.336, 2.232, 24.131], [4.01, 9.677, 18.804], [9.087, 10.145, 23.022], [3.034, 1.161, 16.478], [9.094, 6.338, 24.553], [3.846, 3.482, 22.543], [9.019, 9.621, 20.881], [3.843, 6.008, 22.739], [0.384, 9.278, 20.141], [9.078, 5.314, 16.851], [4.586, 4.359, 18.659], [9.784, 8.31, 15.698], [9.079, 3.529, 24.507], [7.334, 3.479, 22.546], [2.09, 10.15, 23.016], [5.611, 7.557, 20.746], [0.338, 6.007, 22.738], [2.078, 6.888, 18.018], [2.023, 5.167, 17.242], [0.04, 3.549, 20.458], [7.315, 7.382, 18.974], [6.076, 5.893, 17.198], [5.686, 2.228, 20.455], [0.36, 9.58, 16.839], [0.779, 7.524, 19.375], [0.336, 8.731, 22.538], [7.344, 7.486, 24.13], [9.01, 3.453, 17.077], [7.345, 8.73, 22.541], [7.412, 3.627, 18.495], [6.537, 7.051, 12.982], [2.075, 3.054, 17.494], [9.81, 9.039, 13.635], [0.256, 2.63, 16.033], [1.581, 2.136, 14.045], [7.344, 7.035, 14.245], [2.595, 6.877, 12.739], [8.626, 1.033, 17.174], [9.502, 2.048, 13.97], [0.244, 1.777, 14.737], [3.323, 2.026, 19.323], [7.342, 3.231, 15.856], [7.134, 9.553, 16.478], [4.395, 1.675, 16.099], [0.342, 0.279, 15.162], [7.94, 10.235, 17.553], [7.136, 1.624, 14.069], [1.847, 8.343, 16.77], [7.025, 8.111, 11.99], [7.972, 7.223, 16.614], [9.036, 9.199, 18.019], [7.024, 10.403, 18.855], [9.021, 4.722, 20.865]]}, "run_times": ["melt and quench of 2 cells with the learned potential PET-MAD, 64 runs (168 atoms): 2,026 to 5,715 s each on 4 vCPUs (AMD EPYC, Intel Xeon).", "r²SCAN relaxation in VASP, 127 runs (168 atoms): 1,042 to 12,945 s each on 16 vCPUs (AMD EPYC, Intel Xeon).", "HSE06 single point in VASP, 4 runs (168 atoms): 2,112 to 3,821 s each on 16 vCPUs (AMD EPYC)."]}